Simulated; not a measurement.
{"material": "amorphous SiO₂/largely crystalline HfO₂ with an oxide layer of 50% B and 50% Ca", "family": "dipole layers between amorphous silica and largely crystalline hafnia", "design": {"dopant": "Ca", "codopant": "B", "share": 50}, "added_cations_1e14_per_cm2": {"B": 3.63, "Ca": 3.63}, "method": "Learned potentials made this structure. NEP89 quenched the two films, and PET-MAD relaxed them, and then, with every mass set to 25 u, melted the middle of the stack at 5000 K, held it at 3200 K for 4.5 ps, cooled it to 1400 K in 9 ps and then to 100 K, and relaxed it. r²SCAN at 500 eV (PAW, Γ point, dipole correction) then relaxed it for up to 12 steps, towards 0.12 eV/Å. Atoms tagged 0 stayed where the potentials put them, and those tagged 2 moved as one body. The undoped stacks' and crystalline oxides' values were calculated beforehand in the DFT code, with the same PAW files. A threshold shift is the vacuum step of a blank, which is the same stack with a layer of HfO₂, less this stack's.", "check_against_measurements": "This method missed its check: for six elements, differences between mean shifts were 0.32 V off, where 0.25 was allowed and predicting no change gives 0.44. That supports a large change's direction, and not its size. The other quantities are unchecked. No measured shift was compared for B. No measured shift was compared for Ca.", "limits": "There is no silicon channel, gate metal or fixed charge, and the layer was put at the interface by hand. The potentials have no explicit long-range electrostatics. PET-MAD's energies favour large dipoles more than r²SCAN's do, so it probably exaggerates differences between layers. The slab's free faces can set its gap. The melt's height is fixed by an assumed volume for each oxide, which the added thickness mostly repeats.", "note": "This is one small glass. Its step scatters from glass to glass by 0.6 to 1.2 V, depending on the layer, so only the mean of many is a prediction. A state's shares are as the DFT code divides it among the atoms, and another division would give other shares.", "zero_of_the_shifts": "The blank only adds HfO₂ to HfO₂, which should shift nothing, yet its vacuum step lies 0.26 ± 0.05 V from that of the stack with no layer, for an unknown cause. So the zero of these shifts is unsure by about that much, and those from the blank were mostly more negative than the measured ones.", "threshold_shift_of_all_cells_V": {"mean": -0.657, "standard_error": 0.076, "cells": 128, "mean_from_the_stack_with_no_layer": -0.392}, "r2SCAN": {"vacuum_step_hafnia_less_silica_eV": -1.194, "slab_gap_eV": 4.369, "highest_filled_state_shares": {"O": 0.94, "Si": 0.0, "Hf": 0.06, "B": 0.0, "Ca": 0.0}, "lowest_empty_state_shares": {"O": 0.4, "Si": 0.0, "Hf": 0.59, "B": 0.0, "Ca": 0.0}, "threshold_shift_V": -0.664, "largest_force_left_eV_per_angstrom": 0.084, "dopants": {"B": {"effective_coordination_number": 2.93, "oxygen_bond_angstrom": 1.367, "share_of_its_oxygens_on_Si": 0.09, "share_of_its_oxygens_on_Hf": 0.73}, "Ca": {"effective_coordination_number": 5.64, "oxygen_bond_angstrom": 2.392, "share_of_its_oxygens_on_Si": 0.39, "share_of_its_oxygens_on_Hf": 0.61}}, "Si_O_Si_bridges": 45, "oxygens_on_one_Si": 6, "O_O_bonds": 0}, "structure_from_the_learned_potentials": {"cell_angstrom": [10.5, 10.5, 29.0], "elements": "O O Si O Si O O O O O Si Si O O O O O O O Si O O Si O O O O O Si O O O O Si O Si O Si O O Si O O O Si O O O Si O Si Si Si Si Si O O O O O O O O O Si Si Si Si O Si O Si Hf O O O Hf Hf O O O O O O Hf Hf O O O O O O O O O O O O O O O Hf Hf O O Hf Hf O O Hf Hf O O O Hf O O Hf Hf Hf O Hf O O O O O Hf O O Hf Hf O Hf O O O O Hf Hf O O Hf Hf O B O O O O O Ca Ca B Ca O B O Ca O O B", "tags": "000100110111100000111011001101010000010101100100101111111100111110000000112212212121222121111221222222112111122221221122112121122211211112121112111111111111111111", "positions_angstrom": [[3.497, 2.172, 6.442], [4.709, 10.22, 8.769], [0.591, 2.062, 8.804], [7.496, 2.592, 9.596], [2.102, 1.363, 6.452], [1.678, 7.81, 5.345], [0.774, 1.999, 10.404], [2.817, 3.506, 10.982], [9.574, 1.588, 8.461], [8.721, 0.394, 10.609], [6.79, 4.007, 9.954], [8.558, 6.132, 11.357], [5.437, 3.786, 10.806], [1.025, 2.388, 5.787], [9.637, 4.157, 6.535], [4.038, 8.484, 5.997], [7.383, 0.137, 8.412], [5.687, 0.768, 6.602], [4.698, 8.291, 10.986], [4.084, 4.437, 11.432], [10.038, 6.083, 10.613], [10.448, 8.305, 9.078], [4.591, 1.012, 9.772], [7.746, 4.796, 11.0], [1.365, 6.654, 7.725], [8.922, 6.267, 8.156], [8.078, 7.382, 10.344], [2.322, 7.821, 9.992], [2.509, 8.99, 6.103], [8.377, 9.011, 12.512], [2.26, 10.498, 5.577], [1.881, 1.731, 12.812], [4.19, 7.248, 8.373], [8.236, 1.189, 9.28], [9.948, 6.637, 5.81], [6.011, 10.142, 7.744], [7.526, 5.428, 6.116], [3.862, 7.307, 9.992], [5.747, 3.474, 6.517], [3.686, 7.971, 13.56], [4.978, 2.168, 7.057], [7.913, 0.884, 16.166], [8.05, 3.274, 14.707], [4.911, 2.234, 8.7], [9.001, 5.64, 6.664], [6.18, 7.539, 13.072], [5.216, 6.1, 6.477], [1.629, 1.094, 8.001], [0.487, 1.423, 13.733], [0.963, 3.523, 8.164], [4.867, 8.419, 12.617], [9.424, 7.095, 9.438], [5.947, 0.872, 12.582], [2.166, 2.07, 11.214], [7.731, 7.852, 13.45], [3.929, 5.848, 10.651], [4.014, 4.466, 13.019], [6.487, 2.454, 17.79], [6.573, 4.87, 8.57], [2.074, 9.091, 7.655], [7.548, 0.916, 12.859], [3.172, 0.987, 10.543], [10.129, 0.307, 12.909], [5.68, 1.016, 10.982], [8.718, 0.036, 12.169], [6.244, 4.941, 6.963], [4.938, 7.596, 7.005], [1.471, 7.997, 8.65], [6.199, 8.6, 7.277], [1.042, 6.544, 6.126], [1.518, 5.007, 5.842], [0.704, 3.779, 6.562], [9.999, 9.041, 19.449], [4.538, 2.753, 19.416], [6.375, 6.59, 21.84], [9.875, 4.066, 21.65], [6.372, 3.8, 19.459], [8.125, 5.474, 22.132], [8.12, 9.353, 23.586], [8.086, 10.459, 19.915], [6.375, 4.065, 21.648], [9.939, 2.747, 17.691], [2.874, 6.589, 21.842], [1.093, 0.042, 19.944], [4.624, 5.475, 22.132], [1.123, 0.227, 22.118], [8.128, 6.914, 23.652], [8.09, 5.234, 19.936], [9.874, 1.346, 21.832], [4.766, 1.258, 16.122], [3.598, 8.22, 17.666], [8.159, 2.703, 19.64], [4.639, 5.219, 19.948], [4.622, 9.354, 23.59], [4.624, 6.914, 23.655], [1.089, 5.139, 19.994], [6.372, 9.317, 21.637], [4.623, 4.1, 23.601], [9.875, 6.592, 21.83], [4.622, 1.658, 23.647], [9.875, 9.32, 21.635], [6.375, 8.064, 23.223], [4.596, 6.659, 18.326], [2.829, 0.312, 18.078], [2.874, 9.315, 21.636], [6.527, 2.219, 15.468], [8.177, 6.667, 18.348], [8.198, 7.907, 19.9], [4.677, 10.477, 19.942], [1.123, 5.474, 22.131], [9.875, 8.062, 23.217], [1.125, 4.101, 23.603], [1.124, 1.658, 23.649], [5.149, 6.331, 16.202], [2.874, 8.063, 23.223], [2.873, 1.341, 21.831], [6.335, 10.349, 18.007], [4.716, 1.164, 18.127], [9.874, 2.808, 23.23], [6.374, 2.807, 23.229], [1.074, 2.653, 19.763], [1.105, 1.318, 18.288], [8.123, 4.1, 23.605], [2.405, 2.987, 17.638], [2.872, 4.065, 21.647], [4.627, 7.922, 19.924], [7.815, 8.291, 14.997], [4.622, 0.225, 22.116], [1.119, 6.913, 23.652], [6.374, 1.342, 21.834], [8.069, 1.152, 18.219], [2.773, 3.994, 19.568], [8.124, 1.658, 23.651], [2.893, 9.128, 19.42], [9.438, 8.024, 17.685], [6.434, 7.691, 18.021], [1.212, 8.069, 19.448], [1.123, 9.353, 23.589], [9.896, 3.927, 19.607], [8.124, 0.228, 22.117], [9.944, 0.13, 17.98], [5.596, 4.033, 15.752], [6.371, 9.07, 19.614], [2.874, 2.807, 23.226], [9.536, 5.022, 17.814], [9.815, 3.958, 16.98], [5.296, 9.954, 13.024], [8.524, 6.499, 12.934], [10.173, 2.831, 13.686], [3.111, 5.17, 17.851], [5.461, 1.971, 13.651], [9.495, 9.737, 15.816], [3.442, 2.585, 14.495], [2.674, 4.179, 16.937], [5.698, 8.737, 15.986], [2.588, 4.328, 15.637], [5.754, 5.126, 16.487], [10.022, 4.088, 15.671], [3.606, 6.011, 14.486], [0.8, 0.875, 15.196], [6.385, 5.138, 17.796], [9.373, 3.376, 14.659]]}, "structure_after_r2SCAN": {"cell_angstrom": [10.5, 10.5, 29.0], "elements": "O O Si O Si O O O O O Si Si O O O O O O O Si O O Si O O O O O Si O O O O Si O Si O Si O O Si O O O Si O O O Si O Si Si Si Si Si O O O O O O O O O Si Si Si Si O Si O Si Hf O O O Hf Hf O O O O O O Hf Hf O O O O O O O O O O O O O O O Hf Hf O O Hf Hf O O Hf Hf O O O Hf O O Hf Hf Hf O Hf O O O O O Hf O O Hf Hf O Hf O O O O Hf Hf O O Hf Hf O B O O O O O Ca Ca B Ca O B O Ca O O B", "tags": "000100110111100000111011001101010000010101100100101111111100111110000000112212212121222121111221222222112111122221221122112121122211211112121112111111111111111111", "positions_angstrom": [[3.497, 2.172, 6.442], [4.709, 10.22, 8.769], [0.591, 2.062, 8.804], [7.514, 2.6, 9.59], [2.102, 1.363, 6.452], [1.678, 7.81, 5.345], [0.809, 2.006, 10.395], [2.828, 3.606, 10.836], [9.574, 1.588, 8.461], [8.808, 0.415, 10.611], [6.802, 4.01, 9.946], [8.577, 6.123, 11.333], [5.436, 3.797, 10.771], [1.025, 2.388, 5.787], [9.637, 4.157, 6.535], [4.038, 8.484, 5.997], [7.383, 0.137, 8.412], [5.687, 0.768, 6.602], [4.628, 8.472, 10.892], [4.098, 4.504, 11.354], [10.053, 6.065, 10.587], [10.448, 8.305, 9.078], [4.617, 1.013, 9.748], [7.758, 4.791, 10.995], [1.365, 6.654, 7.725], [8.922, 6.267, 8.156], [8.103, 7.39, 10.342], [2.303, 7.817, 9.999], [2.509, 8.99, 6.103], [8.604, 9.089, 12.587], [2.26, 10.498, 5.577], [1.915, 1.918, 12.764], [4.19, 7.248, 8.373], [8.236, 1.189, 9.28], [9.948, 6.637, 5.81], [6.011, 10.142, 7.744], [7.526, 5.428, 6.116], [3.863, 7.381, 9.966], [5.747, 3.474, 6.517], [3.894, 8.23, 13.567], [4.978, 2.168, 7.057], [7.991, 1.167, 15.71], [7.932, 3.589, 14.186], [4.911, 2.234, 8.7], [9.001, 5.64, 6.664], [6.305, 7.612, 12.656], [5.216, 6.1, 6.477], [1.629, 1.094, 8.001], [0.541, 1.728, 13.704], [0.963, 3.523, 8.164], [4.991, 8.553, 12.474], [9.438, 7.091, 9.428], [6.038, 0.964, 12.419], [2.213, 2.172, 11.164], [7.756, 7.884, 13.327], [4.025, 5.953, 10.648], [3.953, 4.594, 12.922], [6.487, 2.695, 17.308], [6.573, 4.87, 8.57], [2.074, 9.091, 7.655], [7.62, 1.016, 12.795], [3.253, 1.055, 10.607], [10.183, 0.468, 13.069], [5.821, 0.946, 10.824], [8.836, 0.131, 12.19], [6.244, 4.941, 6.963], [4.938, 7.596, 7.005], [1.471, 7.997, 8.65], [6.199, 8.6, 7.277], [1.042, 6.544, 6.126], [1.518, 5.007, 5.842], [0.704, 3.779, 6.562], [10.023, 9.351, 18.929], [4.612, 3.02, 19.006], [6.396, 6.886, 21.293], [9.896, 4.363, 21.103], [6.436, 4.093, 18.942], [8.146, 5.771, 21.585], [8.142, 9.65, 23.039], [8.117, 10.735, 19.418], [6.396, 4.362, 21.101], [10.025, 3.188, 17.043], [2.895, 6.886, 21.295], [1.117, 0.321, 19.358], [4.645, 5.772, 21.585], [1.144, 0.523, 21.571], [8.149, 7.211, 23.105], [8.088, 5.535, 19.384], [9.895, 1.643, 21.285], [4.875, 1.278, 15.658], [3.537, 8.45, 17.111], [8.244, 3.004, 19.078], [4.672, 5.507, 19.415], [4.643, 9.651, 23.043], [4.646, 7.21, 23.108], [1.148, 5.392, 19.483], [6.393, 9.614, 21.09], [4.644, 4.397, 23.054], [9.896, 6.889, 21.283], [4.643, 1.955, 23.1], [9.896, 9.617, 21.088], [6.396, 8.361, 22.676], [4.557, 6.913, 17.819], [2.854, 0.528, 17.51], [2.895, 9.612, 21.089], [6.558, 2.425, 15.062], [8.153, 6.979, 17.784], [8.188, 8.197, 19.346], [4.669, 10.764, 19.412], [1.144, 5.771, 21.584], [9.896, 8.359, 22.67], [1.146, 4.397, 23.056], [1.145, 1.955, 23.102], [5.004, 6.449, 15.732], [2.895, 8.36, 22.676], [2.894, 1.638, 21.284], [6.362, 10.624, 17.543], [4.711, 1.442, 17.679], [9.895, 3.105, 22.683], [6.395, 3.104, 22.682], [1.133, 2.931, 19.014], [1.141, 1.573, 17.487], [8.144, 4.397, 23.058], [2.756, 3.097, 17.046], [2.894, 4.362, 21.1], [4.589, 8.216, 19.39], [7.626, 8.308, 14.861], [4.644, 0.522, 21.569], [1.14, 7.21, 23.105], [6.395, 1.638, 21.287], [8.078, 1.408, 17.756], [2.829, 4.178, 19.062], [8.145, 1.955, 23.104], [2.85, 9.408, 18.89], [9.444, 8.342, 17.166], [6.362, 7.928, 17.515], [1.2, 8.323, 18.927], [1.144, 9.65, 23.042], [9.982, 4.243, 19.034], [8.145, 0.525, 21.57], [9.932, 0.428, 17.45], [5.408, 4.123, 15.395], [6.363, 9.31, 19.087], [2.895, 3.104, 22.679], [9.617, 5.443, 17.328], [9.823, 4.42, 16.423], [5.488, 10.041, 12.962], [8.585, 6.526, 12.898], [10.144, 3.04, 13.437], [3.044, 5.384, 17.372], [5.447, 2.158, 13.28], [9.304, 9.815, 15.421], [3.501, 2.787, 14.373], [2.667, 4.383, 16.463], [5.295, 9.127, 15.505], [2.286, 4.556, 15.224], [5.648, 5.28, 16.027], [9.787, 4.66, 15.111], [3.302, 6.237, 14.19], [0.997, 1.418, 15.211], [6.417, 5.358, 17.245], [9.25, 3.744, 14.216]]}, "run_times": ["melt and quench of 2 cells with the learned potential PET-MAD, 64 runs (162 atoms): 2,116 to 6,489 s each on 4 vCPUs (AMD EPYC, Intel Xeon).", "r²SCAN relaxation, 128 runs (162 atoms): 113 to 1,052 s each on 16 vCPUs (AMD EPYC, Intel Xeon).", "HSE06 single point, 4 runs (162 atoms): 430 to 796 s each on 16 vCPUs (AMD EPYC, Intel Xeon)."]}